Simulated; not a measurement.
{"fragment": "C2H4", "formula": "C2H4", "covered_by": "CH*, 10 in the cell, or 9.8 a nm²", "face": "Ru(0001)", "about": "Part of a network of reactions for the thermal atomic layer deposition of Ru on itself. The slab was cut from the crystal at rev-vdW-DF2's lattice (a = 2.711, c = 4.276 Å), and is 6.4 Å thick, with its lowest 50% of atoms held. In rev-vdW-DF2's tests of this slab with Cl, CO and an adatom, a finer k-mesh than the energies' moved an energy of adsorption by up to 0.01 eV (0.5%), a wider cell (where the site was the same) by 0.01 eV (0.6%), and more held layers by 0.07 eV (3.3%), where the percentages are of those energies' mean size.", "method": "Plane-wave PAW DFT in our DFT code. rev-vdW-DF2 made the structures and vibrations, from starts that learned potentials proposed, and r²SCAN+rVV10, optB88-vdW and RPBE are single points on those structures. optB88-vdW is close kin to rev-vdW-DF2, so their agreement shows little. RPBE has no dispersion, so it binds large fragments too weakly, to the slab and to each other. A star marks what is adsorbed. Energies are electronic, with no zero-point energy unless they say so. PET-MAD ran with D3 dispersion. The slab is Ru64, with its lowest 32 atoms held, in a cell of 1.02 nm² by 22.5 Å, with a dipole correction. Its k-mesh is 2×2 shifted for structures and 3×3 shifted for energies, which are extrapolated from a Gaussian smearing of 0.2 eV. Each energy had a search for lower electronic states. rev-vdW-DF2's also tested for a magnet, and the other methods have spin only where it found one. In a bond or a structure the slab's atoms are marked (s) and the layer's (l), and z is from the slab's highest atom under the layer alone. Atoms count as bonded within 1.22 times the sum of their covalent radii plus 0.1 Å, and hollows of different stacking aren't told apart. Wavenumbers are with the slab held still, so by the reduced mass the stretch of a bond to one of its atoms is too low, by up to about half where that atom is much the lighter. The layer is held still too, so the stretch of a heavy atom's bond to one of its light atoms can be several times too low. The layer's copies are spectators, and whatever the equation names is added to them. Every structure has that same count, which stay whole on the slab but are arranged anew, and its energy is taken against the layer alone, as its own search arranged it, which needn't be the lowest way. What is added can squeeze the spectators into the rest of a small cell, which can cost more than on a wide face at this coverage. Only a metal atom that is added, bare or in a complex, may bond to spectators, and not if one of its ligands is their like. Any other bond to one counts as another species, and so as another step. Whether such a layer would form, or last at a process's temperature, isn't tested here.", "the_layer_alone_in_rev-vdW-DF2": {"copies_by_their_bonds": {"C to 3 Ru": 10}}, "known_errors": ["Against 9 binding energies of H, O and small molecules on Ru, Rh and Ir, derived from measurements, the mean absolute error was 0.33 eV (29% of the mean size) in rev-vdW-DF2, 0.49 (43%) in r²SCAN+rVV10, 0.33 (29%) in optB88-vdW and 0.29 (25%) in RPBE. In rev-vdW-DF2, all of them were too strong. RPBE's error is mostly that of NH₃ and two alkanes, which it binds too weakly or not at all. In rev-vdW-DF2, 7 differences between them of over 0.2 eV (0.61 on average) were 25% off, and 100% had the right sign. So rev-vdW-DF2 missed our pass mark (0.2 eV and 25%, with differences under 50% off and 85% right in sign). Trends between faces are barely tested. No measured case had a halogen, a precursor or a large ligand, or was on Mo or a compound.", "That check is of clean faces. Among spectators only two values were checked, water's binding among O on Ru and CO's barrier to burning among O on Rh (with 0.44 of a layer, against the measured 0.5), and the mean absolute error was 0.18 eV (20% of the mean size) in rev-vdW-DF2, 0.33 (37%) in r²SCAN+rVV10, 0.18 (21%) in optB88-vdW and 0.27 (30%) in RPBE. These are too few for a pass.", "A lower arrangement may exist. A fragment that is no step's reactant has seldom had such a start.", "Of 161 random states and tops on covered faces, a search twice as long from another seed found one lower by over 0.1 eV for 29 (18%), by 1.12 eV at most, and only a higher one for 25. It found one for 1 of the 2 that had none.", "In 14 random cases with no spin in the narrower cells, VASP's r²SCAN+rVV10 gave the saddles' heights over their two ends within 0.008 eV of this program's on average (1.0% of their mean size), and 0.04 eV at worst."], "search": "The learned potential PET-MAD relaxed 56 starts, and then 64 changes to the lowest. Some were set aside, as two spectators came within bonding distance (3 starts). Another learned potential relaxed the lowest again. DFT relaxed 5 of the proposed structures.", "reaction": "C2H4(g) → C2H4*", "its_energy_eV": {"covered": {"rev-vdW-DF2": -1.1, "r²SCAN+rVV10": -1.32, "optB88-vdW": -0.95, "RPBE": 0.01, "range": "1.33 eV, 157% of their mean size (0.37 eV without RPBE)", "signs": "too near zero to tell"}, "clean": {"rev-vdW-DF2": -1.45, "r²SCAN+rVV10": -1.72, "optB88-vdW": -1.28, "RPBE": -0.53}}, "rise_from_the_clean_face_eV": {"rev-vdW-DF2": 0.36, "r²SCAN+rVV10": 0.4, "optB88-vdW": 0.33, "RPBE": 0.54, "range": "0.21 eV, 52% of their mean size (0.07 eV without RPBE)", "signs": "agree"}, "in_rev-vdW-DF2": {"bonded": "C to 2 Ru (×2); H to 1 Ru", "bonded_on_the_clean_face": "C to 2 Ru (×2); H to 1 Ru (×2)", "bonds_to_the_slab_Å": {"C1–Ru(s)": [2.19, 2.4], "H2–Ru(s)": [2.0], "C4–Ru(s)": [2.2, 2.43]}, "own_bonds_Å": {"C1–H2": 1.14, "C1–H3": 1.09, "C1–C4": 1.43, "C4–H5": 1.09, "C4–H6": 1.13}, "bader_charge_e": -0.22, "bader_charges_e": {"C1": -0.18, "H2": 0.01, "H3": 0.06, "C4": -0.18, "H5": 0.06, "H6": 0.01}, "work_function_eV": {"the_layer_alone": 4.29, "with_it": 3.98}, "wavenumbers_cm-1": "171 201 257 338 439 699 801 807 1019 1049 1096 1122 1379 1412 2560 2585 3060 3071", "to_the_nearest_spectators_Å": ["H3–C(l) 2.83", "H5–C(l) 2.83", "C4–C(l) 2.94"], "structure_Å": "C1 0.00 0.00 1.81; H2 -1.13 -0.09 1.77; H3 0.28 0.83 2.47; C4 0.72 -1.24 1.82; H5 1.58 -1.39 2.48; H6 0.10 -2.18 1.78; Ru(s) -1.28 -0.01 -0.22; Ru(s) 1.33 -0.04 0.08; Ru(s) 0.06 -2.36 -0.23; C(l) 1.40 3.10 1.21; C(l) 4.09 -1.55 1.20; C(l) 2.80 0.75 1.21"}, "run_times": ["a search for a fragment's layers with the learned potential PET-MAD (104 atoms): 704 s on 16 vCPUs (AMD EPYC).", "anneals by molecular dynamics, and relaxations with a learned potential, and not DFT (84 atoms): 109 s on one shared H100.", "relaxations with a learned potential, and not DFT, 2 runs (84 to 90 atoms): 1 s each on one shared H100.", "rev-vdW-DF2 relaxation of a slab in our DFT code, 10 runs (84 to 90 atoms): 34 to 211 s each on 16 vCPUs (AMD EPYC, Intel Xeon).", "rev-vdW-DF2 single point on a slab in our DFT code, with a search for lower electronic states, 3 runs (84 to 90 atoms): 26 to 678 s each on 16 vCPUs (AMD EPYC, Intel Xeon).", "a search for a fragment's poses with the learned potential PET-MAD (70 atoms): 76 s on 16 vCPUs (AMD EPYC).", "a search for a fragment's poses among spectators with the learned potential PET-MAD (90 atoms): 224 s on 16 vCPUs (AMD EPYC).", "r²SCAN+rVV10 single point on a slab in our DFT code, with a search for lower electronic states, 2 runs (84 to 90 atoms): 123 to 129 s each on 16 vCPUs (AMD EPYC).", "optB88-vdW single point on a slab in our DFT code, with a search for lower electronic states, 2 runs (84 to 90 atoms): 40 to 159 s each on 16 vCPUs (AMD EPYC, Intel Xeon).", "RPBE single point on a slab in our DFT code, with a search for lower electronic states, 2 runs (84 to 90 atoms): 27 to 43 s each on 16 vCPUs (AMD EPYC).", "rev-vdW-DF2 force constants of an adsorbate by finite differences in our DFT code (90 atoms): 968 s on 16 vCPUs (Intel Xeon)."]}